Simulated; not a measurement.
{"formula": "BiInTeS2", "space_group": "P2_1/m", "property": "point defect", "of": {"defect": "In vacancy"}, "method": {"name": "r²SCAN+rVV10 supercell at one k-point, searched from several starting structures in PBEsol, corrected for its size, and set against HSE06's band edges", "program": "VASP 6.6.1, with our DFT code for the band edges and the permittivity, and pydefect 0.10.1 for the correction"}, "notes": ["Charges from +3 to −3 were calculated, in a supercell of 50 atoms whose images lie 11.0 Å apart. There, at one mean-value k-point, away from Γ, VASP relaxed 37 defect structures with PBEsol, and then, with r²SCAN+rVV10, the best at each charge that the defect held. A relaxation stops, often at its first step in the second functional, once it is predicted to gain under 4 meV more in the first or 8 meV in the second, and that gain is counted. One that runs out of steps may have up to 50 meV left. The size correction (after Kumagai and Oba) uses a static permittivity of 20 to 109 by axis.", "Only the nearest neighbours are listed, so longer bonds may be left out.", "The remaining notes are on the crystal's structure and ground state.", "With spin–orbit coupling a gap in r²SCAN+rVV10 is usually too narrow, so it needn't be nearer the real one than the gap without."], "caution": "Some of these results are doubtful; see the notes after them.", "values": {"host_band_gap_eV": 1.61, "stable_charges": [3, 1, -1, -3], "further_charges_may_be_stable": true, "transition_levels": [{"charges": "+3/+1", "above_valence_band_eV": 0.38, "below_conduction_band_eV": 1.24}, {"charges": "+1/-1", "above_valence_band_eV": 0.64, "below_conduction_band_eV": 0.97}, {"charges": "-1/-3", "above_valence_band_eV": 1.11, "below_conduction_band_eV": 0.5}], "formation_energy_with_fermi_level_at_valence_band_top_eV": {"+3": -0.55, "+2": 0.02, "+1": 0.2, "-1": 1.47, "-2": 3.09, "-3": 3.69}, "formation_energy_with_fermi_level_in_mid_gap_eV": 0.67, "growth_for_these_energies": {"favours_the_defect": "most", "chemical_potentials_from_elements_at_0_K_eV": {"In": -1.43}, "in_equilibrium_with": ["the phases into which the crystal would decompose, in its place", "elemental Te", "solid In₂S₃ from the Materials Project", "solid Bi₂Te₂S from the Materials Project", "solid BiInS₃ (structure by analogy)"]}, "opposite_growth": {"chemical_potentials_from_elements_at_0_K_eV": {"In": -0.77}, "in_equilibrium_with": ["the phases into which the crystal would decompose, in its place", "solid In₂S₃ from the Materials Project", "solid Bi₂Te₂S from the Materials Project", "solid Bi₄Te₃ from the Materials Project", "solid Bi₂Te₃ from the Materials Project"], "adds_to_formation_energy_eV": 0.66}}, "structure": {"cell": {"a": 6.748, "b": 5.321, "c": 7.947, "beta": 96.66}, "sites": [["Bi", "2e", 0.2416, 0.25, 0.4084], ["In", "2e", 0.1172, 0.25, 0.8619], ["Te", "2e", 0.4946, 0.25, 0.7628], ["S", "2e", 0.9015, 0.25, 0.5711], ["S", "2e", 0.9453, 0.25, 0.1215]], "relaxed_in": "r²SCAN+rVV10", "starting_structure": "a calculated one from the Alexandria database"}, "ground_state": {"method": "r²SCAN+rVV10", "program": "our DFT code", "energy_above_hull_meV_per_atom": 110, "magnetic_order": "none"}, "notes_on_the_results": {"notes": ["Aligned by the mean electrostatic potential, HSE06's valence-band top lies 0.21 eV below r²SCAN+rVV10's, and its conduction-band bottom 0.12 eV above r²SCAN+rVV10's, whose gap is 1.27 eV with the supercell's settings. These values leave out spin–orbit coupling, which narrows the ground state's gap by 0.12 eV. Unless it is said below, a deep level stays put while those edges move, so its depth changes by that edge's shift.", "The level (+3/+1) takes more than one electron at once (negative U), and there the charge +2 lies 0.20 eV higher. The level (+1/−1) is where those two charges cross, but the charge 0 may be stable between them, since its hole might trap itself in so polar a crystal, and no distortion that would trap it was calculated. The charge of +1 may not be stable at all, since the state at a charge of 0 may lie lower. The level (−1/−3) takes more than one electron at once (negative U), and there the charge −2 lies 0.51 eV higher.", "At a charge of −3, its 4 nearest S (at first 2.48 to 2.70 Å away) move by up to 0.3 Å outwards and 0.2 Å inwards, and its nearest Te (at first 2.75 Å away) moves about 0.05 Å inwards. At a charge of −1, its 4 nearest S (at first 2.48 to 2.70 Å away) move by under 0.05 Å on average, and its nearest Te (at first 2.75 Å away) moves by under 0.05 Å on average. At a charge of +1, one S atom nearby moves 1.4 Å, and then has 1 S at 2.07 Å and 1 In at 2.47 Å, while one other S atom moves 1.2 Å towards the site, and 3 atoms have between them formed 1 S–S bond of 2.07 Å and 1 S–Te bond of 2.71 Å. At a charge of +3, one S atom nearby moves 2.4 Å, into the empty site, and then has 2 S at 2.06 to 2.09 Å.", "These energies put the crystal 110 meV per atom above its competing phases of other formulas, so it is taken as level with them, which narrows the chemical potentials' range or fixes them.", "At a charge of +3 the defect can capture an electron from the conduction-band bottom, which frees 1.04 eV. Its luminescence isn't settled, since with the atoms held the charge of +2 didn't stay on the defect, so these numbers are only for information. The atoms then rearrange, by 19.4 amu^½ Å in mass-weighted distance, and give 0.91 eV to phonons, so the emission peaks at 0.13 eV. Of that relaxation, 0.09 eV is the correction for the cell's size, mostly for the ions' polarisation beyond it. The motion and its forces are only those within the cell. An atom moves by 1.5 Å or more, so that distance is too long if a like site lies nearer. By the forces that set off that motion, the phonons' mean energy is 5 meV, and so the Huang–Rhys factor is 167. That makes the band 0.17 eV wide at half its height in the cold, and 0.51 eV at 300 K. The two states' parabolas cross 0.00 eV up, which is the classical barrier to capture without light. Any error in HSE06's gap passes into these energies. This capture is at the level (+3/+2), 0.57 eV above the valence-band top and 1.04 eV below the conduction-band bottom. That isn't among the levels above, since the state at a charge of +2 misses being stable by 0.20 eV where it comes nearest. In that state, with one unpaired electron and 61% of the atoms' spin on two S and one Te, one S atom nearby moves 1.4 Å, and then has 1 S at 2.02 Å, while 2 other S atoms move 0.7 to 1.2 Å towards the site, and 3 atoms have between them formed 1 S–S bond of 2.02 Å and 1 S–Te bond of 2.73 Å.", "At a charge of +1 and −1 at least one starting structure didn't settle, or rearranged the whole cell, and is left out. At a charge of −1 or above, the vacancy's holes can bond the anions around it in many ways. So further starting structures brought those anions together, or moved one towards the empty site. The most promising new structures, if any, were also relaxed in r²SCAN+rVV10, and count where it finds them clearly lower. A still lower one isn't ruled out.", "These further numbers aren't settled. By r²SCAN+rVV10's own states, at +3, +2, +1, 0, −1, −2 and −3, (0/−1) lies 0.06 eV inside the valence band.", "With the Fermi level at the valence-band top, Bi on In's site and a distant vacancy of Bi together cost 0.6 eV less, so there this vacancy may turn into such a pair.", "With the Fermi level less than 0.18 eV above the valence-band top, or less than 0.38 eV below the conduction-band bottom, its energy is below zero, so it would form until it had pushed the Fermi level back. No growth is in equilibrium with so unstable a crystal. Its own atoms' chemical potentials are on average 0.11 eV higher than those that are used, and one element's may be many times that, which would shift the formation energies, but not the levels.", "The remaining notes are on the crystal's structure and ground state.", "Spin–orbit coupling narrows the gap in r²SCAN+rVV10 little, if at all. In our tests on such compounds of Pb, Bi or Po, that gap was typically 20 to 30% narrower than HSE06's, which may itself be too wide."], "on_the_method": {"known_error": "This sort of defect wasn't checked systematically, but donors' levels deeper than 0.1 eV were 0.4 eV from measured ones on average, and anion vacancies' 0.6 eV; formation energies were 0.5 eV off for Schottky and Frenkel pairs, nearly all in halides, and a like calculation of neutral oxygen vacancies was 0.8 eV off."}}, "run_times": {"this_property": ["Our DFT code, r²SCAN single point, 2 runs (10 atoms): 6 s (36 k-points) and 17 s (150 k-points) on 4 vCPUs (AMD EPYC).", "Our DFT code, r²SCAN single point with band energies (10 atoms, 36 k-points, bands at 97 k-points): 9 s on 16 vCPUs (AMD EPYC).", "Our DFT code, r²SCAN single point with band energies, 4 runs (10 atoms): from 9 s (36 k-points, bands at 10 k-points) to 22 s (36 k-points, bands at 67 k-points) on 4 vCPUs, summing to 55 s.", "Our DFT code, HSE06 single point with band energies (10 atoms, 75 k-points, bands at 9 k-points): 6.4 min on 16 vCPUs (AMD EPYC).", "Our DFT code, r²SCAN DFPT Γ-point phonons, permittivity and Born charges with their ground state (10 atoms, 60 k-points, 280-point k-mesh for the density and further k-points of its own for the field's response): 98 s on 16 vCPUs (AMD EPYC).", "Our DFT code, r²SCAN DFPT Γ-point phonons with their ground state (10 atoms, 210 k-points): 56 s on 16 vCPUs (AMD EPYC).", "pydefect, finite-size charge corrections, 54 runs: 2 to 7 s each on 4 vCPUs (AMD EPYC), summing to 2.8 min.", "Its runs, timed or not, include those on the perfect crystal, and any on an element, but not those behind its hull of competing phases."]}}